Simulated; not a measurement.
{"formula": "K2CdPb", "space_group": "Cmcm", "property": "second-order optical susceptibility", "method": {"name": "the symmetry of the structure as r²SCAN relaxed it, within 0.03 Å", "program": "dft", "known_error": "It is exact for that structure, but the relaxation can lose a weak distortion, and can't find one that the starting structure's symmetry forbids."}, "notes": ["The values leave out spin–orbit coupling.", "The remaining notes are on the crystal's structure and ground state.", "A measured crystal that otherwise matches it is reported with a distortion to a lower symmetry, which the calculated one lacks.", "The crystal's relaxation began in space group Ama2 with 8 atoms in the primitive cell, and ended within 0.03 Å of the higher symmetry of space group Cmcm.", "The ground state's two gaps alone don't show whether spin–orbit coupling has inverted the bands.", "Without spin–orbit coupling, the gap in r²SCAN of a compound of Pb, Bi or Po can be far wider than the real one, as it is in PbTe and Bi₂Te₃."], "values": {"powder_d_pm_per_V": 0.0, "largest_d_with_pump_and_harmonic_polarised_alike_pm_per_V": 0.0}, "structure": {"cell": {"a": 11.027, "b": 8.646, "c": 6.504}, "sites": [["K", "8g", 0.1736, 0.354, 0.25], ["Cd", "4a", 0, 0, 0], ["Pb", "4c", 0, 0.7285, 0.25]], "relaxed_in": "r²SCAN", "starting_structure": "a measured one from the Crystallography Open Database"}, "ground_state": {"method": "r²SCAN", "program": "dft", "energy_above_hull_meV_per_atom": 0, "magnetic_order": "none"}, "notes_on_the_results": {"notes": ["It is zero, since the crystal has an inversion centre."]}}